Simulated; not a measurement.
{"formula": "Ca4Pd2Zn3", "space_group": "C2/m", "property": "optical response and colour of a metal", "method": {"name": "r²SCAN", "program": "dft", "known_error": "In our tests on 21 metals, its reflectance near 633 nm missed the measured one by 4 percentage points in the median, but by 19 to 28 in copper, TiN and AuAl₂, and in an earlier test by 38 in VN."}, "notes": ["The spectrum is that of independent particles, without local fields or spin–orbit coupling. The free electrons' damping isn't calculated, but taken as 0.1 eV. The transitions between bands are smeared by 0.1 eV, and their lifetimes, which would smooth peaks and dips, are left out.", "A reflectance is a flat surface's at normal incidence, and the colour is that of its mirror reflection in daylight. They and ε are means over polarisations. The film is free-standing and has that mean ε, and the sunlight is AM1.5G. The sphere is far smaller than the wavelength, and a value for a range is a mean over photon energy.", "The lowest plasmon is taken as the first energy at which ε₁ rises through zero with an ε₂ under 2, or under 5 if that zero is sharp. The strongest peak of energy loss can lie far higher. Over 8 eV ε₁ often grazes zero, so the plasmon can be many eV wide, and another zero could have counted. Its energy hasn't been tested against measurement."], "values": {"unscreened_plasma_energy_of_free_electrons_eV": 3.7, "least_unscreened_plasma_energy_over_polarisations_eV": 3.15, "polarisation_of_plasmon_and_onset": "in the direction in which the crystal conducts best", "lowest_plasmon_eV": 10.28, "interband_onset_eV": null, "reflectance_percent": {"450 nm": 57, "550 nm": 67, "633 nm": 71, "650 nm": 71}, "permittivity_at_633_nm": {"ε1": -11, "ε2": 9.1}, "interband_ε2": {"0.5 eV": 69, "0.75 eV": 54, "1 eV": 36, "1.25 eV": 25, "1.5 eV": 18, "2 eV": 8.4, "3 eV": 3.7, "5 eV": 3.9}, "plasmonic_quality_−ε1/ε2_at_633_nm": 1.2, "colour_CIELAB": {"L*": 86, "a*": 0, "b*": 9, "C*": 9}, "sunlight_absorbed_by_an_opaque_piece_percent": 32, "daylight_through_a_10_nm_film_percent": 46, "width_of_hyperbolic_range_eV": 0.0, "absorption_of_a_small_sphere_in_water_um2_per_um3": {"400 to 700 nm": 41, "700 to 1350 nm": 4.8}, "mean_interband_ε2_from_800_to_2500_nm": 39}, "structure": {"cell": {"a": 15.752, "b": 4.062, "c": 7.111, "beta": 109.51}, "sites": [["Ca", "4i", 0.2305, 0, 0.1898], ["Ca", "4i", 0.4254, 0, 0.6294], ["Pd", "4i", 0.4052, 0, 0.0481], ["Zn", "2a", 0, 0, 0], ["Zn", "4i", 0.0972, 0, 0.7303]], "relaxed_in": "r²SCAN", "starting_structure": "a calculated one from the Alexandria database"}, "ground_state": {"method": "r²SCAN", "program": "dft", "energy_above_hull_meV_per_atom": 49, "magnetic_order": "none"}, "notes_on_the_results": {"notes": ["The free electrons' plasma energy is 3.70 eV (4.1 along b, 3.8 at 20° from c and 3.2 at 39° from a). The plasmon is given for light polarised in the direction in which the crystal conducts best. With the transitions between bands, the lowest plasmon lies at 10.28 eV, where that polarisation's ε₁ rises through zero and ε₂, with the free electrons' part, is 0.80.", "Up to 8 eV, the mean ε₂ of the transitions between bands has a local peak of 5.4 at 4.2 eV. For light polarised in the direction in which the crystal conducts best, the ε₂ of the transitions between bands is already over 1 at 0.3 eV, the lowest energy that is looked at, so no onset is given. A clear window, in which it stays under 1 just above the plasmon, is looked for only where the plasmon lies under 5 eV.", "At 633 nm, by axis, ε is −14 + 8.3i along b, −12 + 7.9i at 34° from a and −6.4 + 11i at 54° from c. Depending on the polarisation, the reflectance runs from 59 to 79%, a contrast of 19 points by the unrounded values.", "Between 0.5 and 5 eV, a small sphere of it in water absorbs with its most prominent peak at 2.96 eV, where its cross-section for each volume is 74 μm² per μm³ and ε is −1.7 + 2.8i for the polarisation that absorbs most. By 5 eV that cross-section has risen further, to 95. The sphere's plasmon needs ε₁ near −3.5 and a small ε₂.", "From 3.22 eV to 4.38 eV, ε₁ is negative for one polarisation and positive for another. But to count as hyperbolic it has to be larger in size than ε₂ in both, and no such range is 0.05 eV wide. Within that stretch it comes nearest at 3.68 eV, where ε is −1.4 + 3.9i along b and 1.5 + 4.1i at 32° from c."]}, "run_times": {"this_property": ["r²SCAN single point with independent-particle optics (9 atoms, 288 k-points, 149 bands, k·p interpolation between the k-points): 2.4 min on 4 vCPUs (AMD EPYC)."]}}